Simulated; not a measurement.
{"formula": "Rb2Y2PuS6", "space_group": "C2/m", "property": "effective masses", "method": {"name": "r²SCAN+rVV10 without spin–orbit coupling or phonons, as the bare bands' conductivity masses, averaged over each edge's carriers at 300 K", "program": "The DFT code and BoltzTraP2 26.3.1", "known_error": "We have no test on magnets or on bands as narrow as its electrons', whose masses depend strongly on the functional, and whose real carriers often hop as small polarons."}, "notes": ["A carrier's mass is the harmonic mean over directions.", "The distance to the next band is the least at one k-point, among the states within 0.1 eV of the edge.", "The masses are averaged over magnetic domains.", "The moments are held in their order, which a real crystal may have lost at 300 K. Another order, even of nearly the same energy, can halve or double a heavy mass.", "Values are capped at 50 mₑ. A heavier mass is only rough, and the interpolation's noise can make it far too light.", "In reality an actinide's 5f bands are much changed by spin–orbit coupling and by correlation, which are left out, so the figures for any edge that is made of them are only a rough guide.", "The remaining notes are on the crystal's structure and ground state.", "A partly filled 5f shell has several states in r²SCAN, and a calculation can end in one that is up to 0.1 eV per atom above the lowest, with another gap and another ranking of the magnetic orders.", "r²SCAN puts the filled 5f levels of plutonium too high and the empty ones too low, so the real gap may be much wider than r²SCAN's.", "r²SCAN+rVV10 can choose the wrong magnetic order, or give one to a crystal that really has none."], "caution": "Some of these results are doubtful; see the notes after them.", "values": {"electron_mass_mₑ": "over 50", "electron_masses_by_direction_mₑ": {"along a": 25, "along b": "over 50", "normal to the ab plane": "over 50"}, "electron_density_of_states_mass_mₑ": 16, "effective_density_of_conduction_states_at_300_K_per_cm3": 1.6e+21, "distance_to_the_next_conduction_band_of_its_spin_eV": 0.19, "hole_mass_mₑ": 2.4, "hole_masses_by_direction_mₑ": {"along b": 1.5, "along a": 1.8, "normal to the ab plane": "over 50"}, "hole_density_of_states_mass_mₑ": 3.3, "effective_density_of_valence_states_at_300_K_per_cm3": 1.5e+20, "distance_to_the_next_valence_band_of_its_spin_eV": 0.26}, "structure": {"cell": {"a": 6.92, "b": 12.022, "c": 8.089, "beta": 106.95}, "sites": [["Rb", "4g", 0, 0.1687, 0], ["Y", "4h", 0, 0.3337, 0.5], ["Pu", "2c", 0, 0, 0.5], ["S", "4i", 0.2626, 0, 0.3113], ["S", "8j", 0.2267, 0.165, 0.6885]], "relaxed_in": "r²SCAN+rVV10", "starting_structure": "a calculated one from the Alexandria database"}, "ground_state": {"method": "r²SCAN+rVV10", "program": "dft", "energy_above_hull_meV_per_atom": 22, "magnetic_order": "antiferromagnetic"}, "notes_on_the_results": {"notes": ["Electrons: 24.8 mₑ along a, 58 along b and 2700 normal to the ab plane, with a harmonic mean of 52. Their density-of-states mass, with all bands and valleys, is 16.2 mₑ. At the edge's own wavevector, the next band of its spin lies 0.27 eV higher. Among the states within 0.1 eV of the edge, that vertical distance falls to about 0.19 eV.", "Holes: 1.52 mₑ along b, 1.77 along a and 130 normal to the ab plane, with a harmonic mean of 2.43. Their density-of-states mass, with all bands and valleys, is 3.27 mₑ. At the edge's own wavevector, the next band of its spin lies 0.32 eV lower. Among the states within 0.1 eV of the edge, that vertical distance falls to about 0.26 eV.", "The gap of these bands, 0.91 eV, is well under HSE06's, 2.18, so their edges may be other states than the real ones, or have other shapes.", "The magnetic cell is twice as large as the crystal's primitive cell. That folds the bands, so the next band can be the same one, brought from another wavevector.", "The remaining notes are on the crystal's structure and ground state.", "The ground state's moments on plutonium are the spins alone, without the orbital moments that spin–orbit coupling brings. The real moments on plutonium, and their order, may be quite different, or they may vanish.", "In its magnetic order, a distortion strains the crystal by up to 0.4% and shifts atoms by up to 0.01 Å, which is averaged out in the structure that is given."]}, "run_times": {"this_property": ["r²SCAN+rVV10 single point with band energies, 5 runs (22 atoms, 72 k-points, spin-polarised): from 3.4 min (bands at 46 k-points) to 17 min (bands at 320 k-points) on 16 vCPUs (Intel Xeon), summing to 48 min.", "BoltzTraP2, band interpolation and Boltzmann transport (22 atoms, 12 bands, 409 irreducible k-points): 5 s on 4 vCPUs (Intel Xeon).", "Together these used 13 vCPU-hours."]}}